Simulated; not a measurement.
{"formula": "NaTl2MnCl6", "space_group": "I4/m", "property": "effective masses", "method": {"name": "r²SCAN+U+rVV10 without spin–orbit coupling or phonons, as the bare bands' conductivity masses, averaged over each edge's carriers at 300 K", "program": "The DFT code and BoltzTraP2 26.3.1"}, "notes": ["A carrier's mass is the harmonic mean over directions.", "The distance to the next band is the least at one k-point, among the states within 0.1 eV of the edge.", "A density-of-states mass is that of one band with both spins which would hold as many carriers.", "The moments are held in their order, which a real crystal may have lost at 300 K. Another order, even of nearly the same energy, can halve or double a heavy mass.", "These masses can depend strongly on the U, and with the same U two codes differed by a quarter in one of our tests. Real carriers in such a crystal may hop as small polarons, which are left out.", "Coordinates of k are in the reciprocal axes of the conventional cell.", "The remaining notes are on the crystal's structure and ground state.", "In our tests on five chlorides and bromides, the gap in r²SCAN with a U was up to 1.5 eV too narrow.", "r²SCAN+U+rVV10 can choose the wrong magnetic order, or give one to a crystal that really has none."], "caution": "Some of these results are doubtful; see the notes after them.", "structure": {"cell": {"a": 6.866, "c": 10.667}, "sites": [["Na", "2a", 0, 0, 0], ["Tl", "4d", 0, 0.5, 0.25], ["Mn", "2b", 0, 0, 0.5], ["Cl", "4e", 0, 0, 0.255], ["Cl", "8h", 0.2135, 0.3267, 0]], "relaxed_in": "r²SCAN+U+rVV10 (U = 1.7 eV on Mn)", "starting_structure": "a calculated one from the Alexandria database"}, "values": {"electron_mass_mₑ": 4.3, "electron_masses_by_direction_mₑ": {"in the ab plane": 3.3, "along c": 11}, "electron_density_of_states_mass_mₑ": 3.2, "effective_density_of_conduction_states_at_300_K_per_cm3": 1.4e+20, "conduction_bottom_at": "near k = (0.5, 0.5, 0.5)", "distance_to_the_next_conduction_band_of_its_spin_eV": 3.46, "distance_to_the_conduction_bottom_of_the_other_spin_eV": 2.46, "hole_mass_mₑ": 2.7, "hole_masses_by_direction_mₑ": {"in the ab plane": 2.7, "along c": 2.6}, "hole_density_of_states_mass_mₑ": 2.2, "effective_density_of_valence_states_at_300_K_per_cm3": 8.4e+19, "valence_top_at": "Γ", "distance_to_the_next_valence_band_of_its_spin_eV": 0.0, "distance_to_the_valence_top_of_the_other_spin_eV": 0.04}, "ground_state": {"method": "r²SCAN+U+rVV10", "program": "dft", "energy_above_hull_meV_per_atom": 49, "magnetic_order": "ferromagnetic"}, "notes_on_the_results": {"notes": ["HSE06 puts the valence top at zone-boundary point k = (0.5, 0.5, 0), so the holes' masses may differ from these.", "The gap of these bands, 0.72 eV, is well under HSE06's, 1.62, but HSE06 can overstate the gaps of such compounds, so either may be the nearer.", "The remaining notes are on the crystal's structure and ground state.", "The crystal's relaxation began in space group P-1 with 10 atoms in the primitive cell, and ended within 0.03 Å of the higher symmetry of space group I4/m."], "on_the_method": {"known_error": "We have no test on magnets or on bands as narrow as its electrons', whose masses depend strongly on the functional and the U, and whose real carriers often hop as small polarons."}}, "run_times": {"this_property": ["r²SCAN+U+rVV10 single point with band energies, 5 runs (10 atoms, 192 k-points, spin-polarised): from 12 s (bands at 112 k-points) to 49 s (bands at 320 k-points) on 16 vCPUs, summing to 2.6 min.", "BoltzTraP2, band interpolation and Boltzmann transport (10 atoms, 6 bands, 640 irreducible k-points): 14 s on 4 vCPUs (AMD EPYC).", "Together these used 43 vCPU-minutes."]}}